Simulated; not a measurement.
{"formula": "K3Pr3ZrS8", "space_group": "R-3m", "property": "relaxed structure and formation energy", "method": {"name": "r²SCAN+rVV10", "program": "our DFT code"}, "notes": ["A learned potential took the relaxation's first steps, and DFT finished it. No distortion of lower symmetry was looked for, except any that an order of spins or orbitals brings, so the crystal may be unstable against one.", "The hull is built from a list of measured and predicted phases of these elements, in the same method. Most of those were relaxed by a learned potential and then loosely by DFT, which in a few left the potential's cell as it was.", "A label such as S1 counts that element's sites, in the structure's order.", "Our list of phases has no other structure of this formula, so none was compared.", "Pr is calculated as trivalent, with its 4f electrons held in the core, so their moment and levels are left out. Its PAW file is pslibrary's, regenerated with an added f projector that was set by agreement with VASP.", "Holding 4f in the core leaves false steps in formation energy from one lanthanide to the next. The energy above the hull mostly cancels these steps. A frozen 4f shell overstates the lanthanides' contraction. In our r²SCAN tests against measured cells, insulators' volumes were typically 2% too large with Pr or Nd and 1 to 2% too small with Dy to Tm, against 0.5% too large with Y, La or Lu.", "The gap in r²SCAN+rVV10 is usually too narrow, but the 4f levels that are left out, above all Pr's and Tb's, can really lie inside a wide gap, and make the real one narrower still."], "values": {"formation_energy_eV_per_atom": -2.054, "energy_above_hull_meV_per_atom": 30, "band_gap_eV": 2.13, "gap_is_direct": true, "least_direct_gap_eV": 2.13, "density_g_per_cm3": 3.43, "volume_Å3_per_atom": 28.63, "magnetic_order_without_4f_moments": "none", "dimensions_of_bonding": 3, "is_polar": false, "nearest_neighbours_Å": {"Zr–S": 2.61, "Pr–S": 2.84, "K–S": 3.17}, "neighbours": {"K": "6 S (2 at 3.17 and 4 at 3.18 Å) [KS₆ octahedron, angles 72 to 108°]", "Pr": "6 S (2 at 2.84 and 4 at 2.87 Å) [PrS₆ octahedron, angles 79 to 101°]", "Zr": "6 S at 2.61 Å [ZrS₆ octahedron]", "S1": "3 Pr at 2.84 Å and 3 K at 3.17 Å", "S2": "1 Zr at 2.61 Å, 2 Pr at 2.87 Å and 2 K at 3.18 Å"}, "lowest_mixture_of_other_formulas": [{"formula": "KPrS2", "space_group": "R-3m", "share_of_atoms": 0.533, "formation_energy_eV_per_atom": -2.134, "structure_is_from": "the Materials Project"}, {"formula": "Pr2ZrS5", "space_group": "Pnma", "share_of_atoms": 0.267, "formation_energy_eV_per_atom": -2.24, "structure_is_from": "the Materials Project"}, {"formula": "K2ZrS3", "space_group": "C2/m", "share_of_atoms": 0.2, "formation_energy_eV_per_atom": -1.74, "structure_is_by_analogy": true}], "energy_above_that_mixture_meV_per_atom": 30}, "structure": {"cell": {"a": 8.198, "c": 22.137}, "sites": [["K", "9d", 0.5, 0, 0.5], ["Pr", "9e", 0.5, 0, 0], ["Zr", "3a", 0, 0, 0], ["S", "6c", 0, 0, 0.2622], ["S", "18h", 0.1527, 0.8473, 0.066]], "relaxed_in": "r²SCAN+rVV10", "before_relaxation": {"source": "a calculated one from the Alexandria database", "space_group": "R-3m", "cell": {"a": 8.238, "c": 22.542}, "sites": [["K", "9d", 0.5, 0, 0.5], ["Pr", "9e", 0.5, 0, 0], ["Zr", "3a", 0, 0, 0], ["S", "6c", 0, 0, 0.2635], ["S", "18h", 0.1531, 0.8469, 0.065]]}}, "notes_on_the_results": {"notes": ["Through its 6 S, Pr shares edges with 4 Pr and 2 Zr. Through its 6 S, Zr shares edges with 6 Pr. That count leaves out K.", "The formation energy is relative to bcc K, double hcp Pr, ω-Zr (lower in r²SCAN+rVV10 than its usual form) and orthorhombic S₈.", "No moments survive from a start with parallel spins.", "The band gap is direct, at Γ."], "on_the_method": {"known_error": "On compounds with a large volume per atom in our tests, it missed measured formation enthalpies by 0.06 eV per atom and volumes by 1.7% on average. Its competing phases and elements may have used any of our builds. Put on one zero, their energies agreed within 0.13 meV per atom in nine of ten, but about one magnetic run in fifty ended in another state."}}, "run_times": {"relaxation_and_ground_state": ["The learned potential PET-OMat, first guess at the structure, which DFT may not use (15 atoms): 13 s on 4 vCPUs (AMD EPYC).", "Our DFT code, r²SCAN+rVV10 single point, 2 runs (15 atoms): 15 s (25 k-points, spin-polarised) and 24 s (108 k-points) on 4 vCPUs (Intel Xeon).", "Our DFT code, r²SCAN+rVV10 relaxation (15 atoms, 25 k-points, 5 steps): 9 s on 16 vCPUs (Intel Xeon).", "Our DFT code, r²SCAN+rVV10 single point with band energies (15 atoms, 25 k-points, bands at 35 k-points): 11 s on 16 vCPUs (Intel Xeon).", "Our DFT code, r²SCAN+rVV10 single point with band energies (15 atoms, 25 k-points, bands at 3 k-points): 12 s on 4 vCPUs (Intel Xeon).", "Together these used 9.6 vCPU-minutes."]}}